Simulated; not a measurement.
{"formula": "MgZr2", "space_group": "I4/mmm", "property": "optical response and colour of a metal", "method": {"name": "r²SCAN", "program": "dft", "known_error": "In our tests on 21 metals, its reflectance near 633 nm missed the measured one by 4 percentage points in the median, but by 19 to 28 in copper, TiN and AuAl₂, and in an earlier test by 38 in VN."}, "notes": ["The spectrum is that of independent particles, without local fields or spin–orbit coupling. The free electrons' damping isn't calculated, but taken as 0.1 eV. The transitions between bands are smeared by 0.1 eV, and their lifetimes, which would smooth peaks and dips, are left out.", "A reflectance is a flat surface's at normal incidence, and the colour is that of its mirror reflection in daylight. They and ε are means over polarisations. The film is free-standing and has that mean ε, and the sunlight is AM1.5G. The sphere is far smaller than the wavelength, and a value for a range is a mean over photon energy. The dip is the lowest clear local minimum from 390 to 750 nm, and its place is only rough.", "The lowest plasmon is taken as the first energy at which ε₁ rises through zero with an ε₂ under 2, or under 5 if that zero is sharp. The strongest peak of energy loss can lie far higher. Over 8 eV ε₁ often grazes zero, so the plasmon can be many eV wide, and another zero could have counted. Its energy hasn't been tested against measurement."], "caution": "The crystal's structure or ground state is in some doubt; see the notes after the results.", "values": {"unscreened_plasma_energy_of_free_electrons_eV": 3.6, "least_unscreened_plasma_energy_over_polarisations_eV": 3.03, "polarisation_of_plasmon_and_onset": "across c", "lowest_plasmon_eV": 13.29, "interband_onset_eV": null, "reflectance_percent": {"450 nm": 57, "550 nm": 57, "633 nm": 58, "650 nm": 58}, "permittivity_at_633_nm": {"ε1": -2.5, "ε2": 23}, "dip_in_reflectance": {"wavelength_nm": 520, "reflectance_percent": 56}, "interband_ε2": {"0.5 eV": 53, "0.75 eV": 44, "1 eV": 38, "1.25 eV": 32, "1.5 eV": 30, "2 eV": 23, "3 eV": 18, "5 eV": 7.8}, "plasmonic_quality_−ε1/ε2_at_633_nm": 0.11, "colour_CIELAB": {"L*": 80, "a*": 1, "b*": -1, "C*": 2}, "sunlight_absorbed_by_an_opaque_piece_percent": 40, "daylight_through_a_10_nm_film_percent": 21, "width_of_hyperbolic_range_eV": 0.0, "absorption_of_a_small_sphere_in_water_um2_per_um3": {"400 to 700 nm": 13, "700 to 1350 nm": 4.5}, "mean_interband_ε2_from_800_to_2500_nm": 38}, "structure": {"cell": {"a": 3.078, "c": 14.725}, "sites": [["Mg", "2a", 0, 0, 0], ["Zr", "4e", 0, 0, 0.3261]], "relaxed_in": "r²SCAN", "starting_structure": "a calculated one from the Alexandria database"}, "ground_state": {"method": "r²SCAN", "program": "dft", "energy_above_hull_meV_per_atom": 13, "magnetic_order": "none"}, "notes_on_the_results": {"notes": ["The free electrons' plasma energy is 3.60 eV (3.9 across c and 3.0 along c). The plasmon is given for light polarised across c, where the crystal conducts best. That polarisation's ε₁ first rises through zero at 1.08 eV, but with an ε₂ of 37 that is too damped to count as a plasmon. The lowest zero that is sharp, or has little loss, is the plasmon at 13.29 eV.", "Up to 8 eV, the mean ε₂ of the transitions between bands has a local peak of 3.6 at 7.6 eV. For light polarised across c, the ε₂ of the transitions between bands is already over 1 at 0.3 eV, the lowest energy that is looked at, so no onset is given. A clear window, in which it stays under 1 just above the plasmon, is looked for only where the plasmon lies under 5 eV.", "At 633 nm, depending on the polarisation, it reflects 55% across c and 63% along c, a contrast of 7 points by the unrounded values.", "The absorption of a small sphere of it in water has no strong, clear peak between 0.5 and 5 eV, but rises to 67 μm² per μm³ by 5 eV. The sphere's plasmon needs ε₁ near −3.5 and a small ε₂.", "From 4.35 eV to 4.84 eV, ε₁ is negative for one polarisation and positive for another, and that is the widest of several such stretches. But to count as hyperbolic it has to be larger in size than ε₂ in both, and no such range is 0.05 eV wide. Within that stretch it comes nearest at 4.68 eV, where ε is −4.0 + 8.2i across c and 1.1 + 7.0i along c.", "The remaining notes are on the crystal's structure and ground state.", "Learned potentials relaxed some other structures of this formula and put them higher, and DFT didn't calculate them, so one may still be lower."]}, "run_times": {"this_property": ["r²SCAN single point with independent-particle optics (3 atoms, 800 k-points, 400-point k-mesh for the optics, 49 bands, k·p interpolation between the k-points): 25 s on 4 vCPUs (AMD EPYC)."]}}